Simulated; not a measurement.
{"formula": "InBi", "space_group": "Immm", "property": "orbital make-up of the electronic states", "method": {"name": "r²SCAN+rVV10, with Löwdin's projections of the states", "program": "our DFT code", "known_error": "In our tests on 61 crystals, our DFT code and VASP agreed within 0.05 eV on a centre and 1 point on a share nine times in ten, but another choice of orbitals often changes a share by 10 to 60% of itself, and typically moves a centre by 0.1 eV, or by 0.3 for an early metal's d and 0.7 for a metal's p."}, "notes": ["Our DFT code projects the states on free atoms' orbitals, made orthogonal by Löwdin's method, and our own script averages over energy, so counts and shares are approximate.", "A shell's centre is the mean energy of the middle 80% of its filled states, over all its element's atoms, and its marks are the means around their 10% and 90% points. Its count includes its share of the bonds, so a formally empty shell has one too.", "Energies are from the Fermi level, and states are counted down to −17 eV. A shell may have gaps between its marks, so its centre is a mean and needn't be a level. Weight in a distant band can pull a mark far out, and the centre too.", "Densities of states are of both spins, and are converged to about 5%, except beside narrow peaks and in dips. Those at the Fermi level are averaged over about 0.1 eV, so beside a steep edge they take in its tail.", "The rest of the states lies in shells that aren't named, such as most elements' outer s, or in no orbital, as between the atoms.", "These states are calculated without spin–orbit coupling, which would split Bi 6p and In 5p."], "caution": "The crystal's structure or ground state is in some doubt; see the notes after the results.", "structure": {"cell": {"a": 3.355, "b": 5.623, "c": 6.215}, "sites": [["In", "2a", 0, 0, 0], ["Bi", "2c", 0.5, 0.5, 0]], "relaxed_in": "r²SCAN+rVV10", "starting_structure": "a calculated one from the Alexandria database"}, "values": {"filled_shells": {"In 5s": {"electrons_per_atom": 1.4, "centre_eV": -4.87, "lower_mark_eV": -8.1, "upper_mark_eV": -1.2}, "In 5p": {"electrons_per_atom": 1.7, "centre_eV": null, "lower_mark_eV": null, "upper_mark_eV": -0.8}, "Bi 6s": {"electrons_per_atom": 1.7, "centre_eV": -10.78, "lower_mark_eV": -12.3, "upper_mark_eV": -5.6}, "Bi 6p": {"electrons_per_atom": 3.1, "centre_eV": -2.76, "lower_mark_eV": -6.3, "upper_mark_eV": -0.6}}, "states_at_the_fermi_level_per_eV_per_atom": 0.41, "mean_states_per_eV_per_atom_in_ranges_from_the_fermi_level": {"−1.5 to 0 eV": 0.52, "−0.3 to 0 eV": 0.42, "0 to 0.3 eV": 0.4, "0 to 1.5 eV": 0.45}, "shares_at_the_fermi_level_percent": {"Bi 6p": 50, "In 5p": 27, "In 5s": 17, "Bi 6s": 4, "the rest": 2}, "states_at_the_fermi_level_per_eV_per_atom_of_its_element": {"In 5s": 0.14, "In 5p": 0.22, "Bi 6s": 0.036, "Bi 6p": 0.41}}, "ground_state": {"method": "r²SCAN+rVV10", "program": "our DFT code", "energy_above_hull_meV_per_atom": 35, "magnetic_order": "none"}, "notes_on_the_results": {"notes": ["Part of In 5p lies far down, among the s bands, which pull its lower mark down to −11.5 eV, and can pull its centre too, which comes out at −3.90 eV, so neither is given as a value.", "Within 1.5 eV of the Fermi level the density of states, per eV and atom and averaged over about 0.1 eV, is highest (0.63) at the lower end of that range. Within 1.5 eV of the Fermi level it is lowest (0.40) at +0.15 eV.", "The remaining notes are on the crystal's structure and ground state.", "The crystal lies 35 meV per atom above another structure of this formula, one from the Materials Project in space group F-43m.", "Another structure of this formula, a measured one (COD 9008957) in space group P4/nmm, lies 22 meV per atom below the crystal."]}, "run_times": {"this_property": ["Our DFT code, r²SCAN+rVV10 single point with density of states (2 atoms, 12×12×12 k-mesh, 22×22×22 k-mesh for the density of states): 12 s on 16 vCPUs (AMD EPYC)."]}}